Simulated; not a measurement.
{"formula": "La4Zn3Al", "space_group": "R-3m", "property": "magnetic ground state among collinear orders", "method": {"name": "r²SCAN", "program": "dft", "known_error": "On metals with no moment on V to Ni or in an f shell in our tests, it told rightly whether a magnet has a net moment or is an antiferromagnet in 4 of 7, gave moments to 7 of 18 that have no magnetic order, and made weak magnets' moments several times too large. Its competing phases and elements may have used any of our builds. Put on one zero, their energies agreed within 0.13 meV per atom in nine of ten, but about one magnetic run in fifty ended in another state."}, "structure": {"cell": {"a": 5.331, "c": 26.129}, "sites": [["La", "6c", 0, 0, 0.1232], ["La", "6c", 0, 0, 0.3731], ["Zn", "3a", 0, 0, 0], ["Zn", "6c", 0, 0, 0.2481], ["Al", "3b", 0, 0, 0.5]], "relaxed_in": "r²SCAN", "starting_structure": "a calculated one from the Alexandria database"}, "values": {"magnetic_order": "none", "kind_of_order_is_decided_in_this_method": true, "net_moment_μB_per_formula_unit": 0.0}, "ground_state": {"method": "r²SCAN", "program": "dft", "energy_above_hull_meV_per_atom": 24}, "notes_on_the_results": {"notes": ["No lower state came from starting with parallel or opposed spins."]}}